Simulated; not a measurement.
{"formula": "CsAcTiO4", "space_group": "P2_1/m", "property": "spin–orbit splittings at the band edges", "method": {"name": "r²SCAN with spin–orbit coupling", "program": "dft", "known_error": "In our tests on 11 semiconductors with no atom heavier than tellurium, r²SCAN's split-off energies were typically 5% under the measured ones (in Carrier and Wei, arXiv:cond-mat/0403409), while its gaps are usually too narrow, and its spin splittings have had only one test against measurement (Sakano et al., arXiv:1205.3005)."}, "notes": ["The bands, and so the gap, were made self-consistent with spin–orbit coupling, with no atom moved.", "The crystal has an inversion, which with time reversal keeps every level twofold, so no band's spins are split.", "Coordinates of k are in the reciprocal axes of the conventional cell.", "The remaining notes are on the crystal's structure and ground state.", "In a wide-gap oxide of Ti, V, Nb, Ta, Mo or W, the gap in r²SCAN is typically 0 to 15% below the measured edge of absorption, by our tests."], "structure": {"cell": {"a": 6.365, "b": 6.136, "c": 8.116, "beta": 106.58}, "sites": [["Cs", "2e", 0.1952, 0.25, 0.4249], ["Ac", "2e", 0.2806, 0.25, 0.945], ["Ti", "2e", 0.7458, 0.25, 0.8365], ["O", "2e", 0.9295, 0.25, 0.7021], ["O", "2e", 0.9352, 0.25, 0.0474], ["O", "4f", 0.4419, 0.5207, 0.1735]], "relaxed_in": "r²SCAN", "starting_structure": "a calculated one from the Alexandria database"}, "values": {"r²SCAN_gap_without_the_coupling_eV": 4.72, "r²SCAN_gap_with_the_coupling_eV": 4.69, "valence_top_at": "near k = (0, 0.31, 0)", "conduction_bottom_at": "Γ", "valence_spin_splitting_meV": 0, "valence_spin_splitting_coefficient_α_eV_Å": 0, "conduction_spin_splitting_meV": 0, "conduction_spin_splitting_coefficient_α_eV_Å": 0}, "ground_state": {"method": "r²SCAN", "program": "dft", "energy_above_hull_meV_per_atom": 68, "magnetic_order": "none"}, "notes_on_the_results": {"notes": ["Without the coupling, neither edge is a threefold level that lies clear of the other bands, so no split-off energy is given."]}, "run_times": {"this_property": ["r²SCAN+SOC single point with band energies (14 atoms, 36 k-points, with a search for the band edges over many further k-points): 12 min on 16 vCPUs (Intel Xeon)."]}}